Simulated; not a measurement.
{"formula": "Ba7SbS5", "space_group": "Cmcm", "property": "electric field gradients and quadrupole couplings", "method": {"name": "r²SCAN+rVV10", "program": "dft", "known_error": "In our tests on 74 crystals, none a known magnet or with a U, 83 quadrupole couplings lay typically 10% from the measured ones, but small ones can be far off, and in four salts with nearly degenerate d orbitals Fe's Mössbauer splittings were mostly 1.6 to 3 times too large."}, "notes": ["The gradients are for atoms at rest. Vzz is the tensor's principal value of largest size. A coupling is the size of eQVzz/h, for the isotope's tabulated quadrupole moment Q (Stone, IAEA, INDC(NDS)-0833, 2021). A site's number counts its element's sites in the structure's order.", "Spin–orbit coupling is left out, which can move the gradients at and beside Sb. In our tests it moved some heavy elements' by next to nothing, and Bi's in Bi₂Se₃ by over half.", "The gradients are those of the magnetic state, whose order, uneven filling of the orbitals or slight distortion can give a site a gradient or an asymmetry that the structure's symmetry forbids. Where it makes a site's atoms differ, the largest is given. An NQR line leaves out the hyperfine field of that order, which would split it.", "The remaining notes are on the crystal's structure and ground state.", "r²SCAN+rVV10 can give a metal moments that are too large, or that the real one lacks, and can choose the wrong order."], "caution": "Some of these results are doubtful; see the notes after them.", "structure": {"cell": {"a": 4.623, "b": 14.902, "c": 26.833}, "sites": [["Ba", "4c", 0, 0.4671, 0.25], ["Ba", "8f", 0, 0.0913, 0.608], ["Ba", "8f", 0, 0.1785, 0.1749], ["Ba", "8f", 0, 0.3644, 0.5346], ["Sb", "4c", 0, 0.7948, 0.25], ["S", "4a", 0, 0, 0], ["S", "8f", 0, 0.2724, 0.0719], ["S", "8f", 0, 0.4577, 0.64]], "relaxed_in": "r²SCAN+rVV10", "starting_structure": "a calculated one from the Alexandria database"}, "values": {"sites": {"Ba1": {"Vzz_1e21_V_per_m2": -2.97, "asymmetry": 0.49, "isotope": "137Ba", "quadrupole_coupling_size_MHz": 16.9, "highest_NQR_line_MHz": 8.81}, "Ba2": {"Vzz_1e21_V_per_m2": 7.12, "asymmetry": 0.43, "isotope": "137Ba", "quadrupole_coupling_size_MHz": 40.6, "highest_NQR_line_MHz": 20.9}, "Ba3": {"Vzz_1e21_V_per_m2": 6.47, "asymmetry": 0.39, "isotope": "137Ba", "quadrupole_coupling_size_MHz": 36.9, "highest_NQR_line_MHz": 18.9}, "Ba4": {"Vzz_1e21_V_per_m2": -2.5, "asymmetry": 0.89, "isotope": "137Ba", "quadrupole_coupling_size_MHz": 14.2, "highest_NQR_line_MHz": 8.01}, "Sb": {"Vzz_1e21_V_per_m2": -13.5, "asymmetry": 0.41, "Vzz_axis": "along a", "isotope": "121Sb", "quadrupole_coupling_size_MHz": 178, "highest_NQR_line_MHz": 51.7}, "S1": {"Vzz_1e21_V_per_m2": 0.49, "asymmetry": 0.53, "isotope": "33S", "quadrupole_coupling_size_MHz": 0.827, "highest_NQR_line_MHz": 0.432}, "S2": {"Vzz_1e21_V_per_m2": -0.73, "asymmetry": 0.86, "isotope": "33S", "quadrupole_coupling_size_MHz": 1.22, "highest_NQR_line_MHz": 0.68}, "S3": {"Vzz_1e21_V_per_m2": -0.54, "asymmetry": 0.54, "isotope": "33S", "quadrupole_coupling_size_MHz": 0.899, "highest_NQR_line_MHz": 0.47}}}, "ground_state": {"method": "r²SCAN+rVV10", "program": "dft", "energy_above_hull_meV_per_atom": 27, "magnetic_order": "ferromagnetic", "kind_of_order_is_decided_in_this_method": false}, "notes_on_the_results": {"notes": ["By Löwdin's projections, Sb's p orbital along the axis of Vzz holds 1.37 electrons, and the two across it 1.32 each on average. These counts move charge from anions to cations, so they compare only between sites with like neighbours, and to about 0.03 electron. In our tests an imbalance of under 0.2 electron followed the gradient poorly.", "At Ba1, Ba2, Ba3, Ba4, S1, S2 and S3, a coarser mesh of k-points may change the gradient by up to a quarter, or by 0.04 × 10²¹ V/m² where it is small.", "Where the asymmetry is near 1, Vzz's sign and axis say little.", "The remaining notes are on the crystal's structure and ground state.", "The magnetic order is undecided, since a rougher run with opposed spins, which are slight within the atomic spheres, ended near or below parallel spins and wasn't followed up.", "The ground state's bands, in r²SCAN+rVV10, touch or overlap only slightly, and that functional can close a real gap."]}, "run_times": {"this_property": ["r²SCAN+rVV10 single point with electric field gradients, 2 runs (26 atoms, spin-polarised): 97 s (54 k-points) and 2.0 min (160 k-points) on 16 vCPUs.", "r²SCAN+rVV10 single point (26 atoms, 96 k-points, spin-polarised): 2.7 min on 16 vCPUs (AMD EPYC).", "Together these used 1.7 vCPU-hours."]}}